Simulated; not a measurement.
{"material": "amorphous SiO₂/largely crystalline HfO₂ with an oxide layer of 75% La and 25% Rb", "family": "dipole layers between amorphous silica and largely crystalline hafnia", "design": {"dopant": "Rb", "codopant": "La", "share": 75}, "added_cations_1e14_per_cm2": {"La": 5.44, "Rb": 1.81}, "method": "Learned potentials made this structure. NEP89 quenched the two films, and PET-MAD relaxed them, and then, with every mass set to 25 u, melted the middle of the stack at 5000 K, held it at 3200 K for 4.5 ps, cooled it to 1400 K in 9 ps and then to 100 K, and relaxed it. r²SCAN at 500 eV (PAW, Γ point, dipole correction) then relaxed it for up to 12 steps, towards 0.12 eV/Å. Atoms tagged 0 stayed where the potentials put them, and those tagged 2 moved as one body. The undoped stacks' and crystalline oxides' values were calculated beforehand in the DFT code, with the same PAW files. A threshold shift is the vacuum step of a blank, which is the same stack with a layer of HfO₂, less this stack's.", "check_against_measurements": "This method missed its check: for six elements, differences between mean shifts were 0.32 V off, where 0.25 was allowed and predicting no change gives 0.44. That supports a large change's direction, and not its size. The other quantities are unchecked. No measured shift was compared for Rb.", "limits": "There is no silicon channel, gate metal or fixed charge, and the layer was put at the interface by hand. The potentials have no explicit long-range electrostatics. PET-MAD's energies favour large dipoles more than r²SCAN's do, so it probably exaggerates differences between layers. The slab's free faces can set its gap. The melt's height is fixed by an assumed volume for each oxide, which the added thickness mostly repeats.", "note": "This is one small glass. Its step scatters from glass to glass by 0.6 to 1.2 V, depending on the layer, so only the mean of many is a prediction. A state's shares are as the DFT code divides it among the atoms, and another division would give other shares.", "zero_of_the_shifts": "The blank only adds HfO₂ to HfO₂, which should shift nothing, yet its vacuum step lies 0.26 ± 0.05 V from that of the stack with no layer, for an unknown cause. So the zero of these shifts is unsure by about that much, and those from the blank were mostly more negative than the measured ones.", "threshold_shift_of_all_cells_V": {"mean": -1.153, "standard_error": 0.085, "cells": 126, "mean_from_the_stack_with_no_layer": -0.885}, "r2SCAN": {"vacuum_step_hafnia_less_silica_eV": -0.921, "slab_gap_eV": 3.95, "highest_filled_state_shares": {"Si": 0.0, "O": 0.95, "Hf": 0.04, "La": 0.01, "Rb": 0.0}, "lowest_empty_state_shares": {"Si": 0.0, "O": 0.4, "Hf": 0.58, "La": 0.02, "Rb": 0.0}, "threshold_shift_V": -0.587, "largest_force_left_eV_per_angstrom": 0.053, "dopants": {"La": {"effective_coordination_number": 5.28, "oxygen_bond_angstrom": 2.422, "share_of_its_oxygens_on_Si": 0.41, "share_of_its_oxygens_on_Hf": 0.7}, "Rb": {"effective_coordination_number": 5.8, "oxygen_bond_angstrom": 2.925, "share_of_its_oxygens_on_Si": 0.71, "share_of_its_oxygens_on_Hf": 0.43}}, "Si_O_Si_bridges": 43, "oxygens_on_one_Si": 10, "O_O_bonds": 0}, "structure_from_the_learned_potentials": {"cell_angstrom": [10.5, 10.5, 30.0], "elements": "Si O O O O O O Si O Si O O Si O Si Si O O O O O O O Si O Si Si Si O Si O O Si O Si O O O Si Si O O O O O O Si Si O O O O O O Si Si O O O O O Si Si O O O O Si O Si O Si O Hf Hf O Hf Hf Hf O O Hf Hf O O Hf Hf O Hf O O O O O O O Hf O Hf Hf O O O Hf O O O O O O Hf O O Hf O O O Hf O O O Hf O O O Hf O Hf O O O O O O O Hf Hf O Hf Hf O O O O O La La O O O Rb O O La Rb O O O La La O La", "tags": "000101010101000101100110101010011100000101101001111000110010110010111110122221212221221211212122211112212211221111111222222112211121212112212111111111111111111111", "positions_angstrom": [[4.192, 7.309, 6.484], [10.113, 2.678, 7.16], [5.676, 0.878, 5.362], [4.321, 4.442, 12.336], [7.445, 2.252, 6.867], [9.689, 7.623, 17.254], [2.158, 2.069, 6.638], [0.446, 8.455, 16.592], [2.629, 6.923, 6.256], [1.3, 2.415, 12.758], [1.363, 6.406, 8.584], [2.373, 5.833, 11.016], [7.486, 5.762, 8.818], [6.693, 7.176, 8.705], [5.198, 10.013, 6.181], [8.703, 0.264, 9.98], [8.448, 8.192, 6.617], [7.762, 5.264, 10.339], [4.901, 0.305, 11.065], [10.499, 6.681, 6.217], [5.989, 3.708, 5.494], [3.723, 2.804, 10.53], [4.122, 6.798, 12.736], [3.377, 1.341, 7.434], [7.842, 8.554, 15.008], [1.363, 6.176, 6.957], [0.737, 9.225, 11.294], [5.959, 2.256, 6.244], [4.048, 9.353, 12.975], [1.162, 3.162, 7.32], [6.44, 9.789, 7.202], [8.998, 3.473, 12.014], [1.065, 6.307, 10.152], [10.139, 10.31, 10.624], [8.837, 1.728, 7.465], [5.156, 6.067, 6.124], [8.263, 9.516, 9.02], [6.666, 4.734, 7.864], [5.213, 7.354, 9.322], [9.587, 4.205, 13.422], [4.788, 8.552, 5.578], [5.638, 2.213, 12.44], [4.875, 5.968, 10.156], [4.737, 2.256, 7.344], [7.62, 0.614, 11.148], [1.644, 3.34, 8.876], [6.424, 5.077, 6.27], [6.195, 0.704, 11.982], [6.626, 10.351, 13.274], [2.952, 2.332, 13.047], [0.746, 3.914, 13.291], [8.926, 6.031, 8.135], [8.643, 1.626, 9.072], [3.774, 10.405, 6.85], [4.176, 2.86, 12.074], [9.069, 4.946, 11.25], [4.245, 7.67, 8.082], [7.83, 5.786, 5.77], [4.794, 8.436, 10.467], [1.404, 4.589, 6.634], [0.772, 4.96, 16.38], [3.927, 9.514, 11.385], [8.938, 6.659, 6.624], [8.978, 0.225, 6.852], [2.327, 9.637, 11.009], [2.813, 1.052, 8.931], [10.402, 5.202, 10.39], [2.326, 2.289, 9.897], [1.276, 2.158, 11.129], [3.944, 5.804, 11.496], [9.261, 5.71, 12.716], [8.029, 9.513, 7.41], [7.913, 9.177, 20.974], [9.556, 1.468, 24.211], [4.308, 9.302, 23.11], [0.81, 7.862, 24.635], [6.057, 1.466, 24.212], [5.801, 1.027, 20.659], [9.556, 6.718, 24.21], [6.836, 7.922, 17.804], [2.558, 8.185, 22.818], [7.806, 9.304, 23.114], [2.558, 6.714, 24.207], [3.08, 5.695, 18.02], [0.804, 5.422, 24.577], [0.807, 4.051, 23.109], [9.364, 10.496, 20.558], [7.802, 5.424, 24.584], [9.469, 3.363, 20.113], [4.425, 8.452, 18.342], [7.808, 2.616, 24.638], [7.412, 0.513, 16.525], [6.058, 2.937, 22.822], [1.395, 2.004, 16.841], [7.809, 7.866, 24.638], [4.307, 7.863, 24.636], [7.806, 4.054, 23.112], [1.371, 7.725, 15.53], [7.527, 1.437, 18.293], [6.069, 8.387, 19.764], [4.707, 9.459, 20.942], [2.558, 2.934, 22.817], [4.305, 2.613, 24.636], [4.808, 6.668, 17.558], [7.802, 0.175, 24.586], [9.545, 0.215, 22.627], [9.73, 5.122, 19.19], [6.088, 5.211, 18.179], [0.81, 2.613, 24.635], [2.553, 0.21, 22.625], [2.868, 5.38, 20.085], [4.352, 4.278, 21.006], [6.054, 2.451, 19.143], [2.232, 2.143, 20.54], [2.297, 0.62, 19.19], [4.593, 6.983, 15.596], [3.421, 4.18, 15.64], [0.808, 9.301, 23.11], [9.556, 8.189, 22.822], [6.053, 0.214, 22.626], [0.804, 0.172, 24.579], [4.307, 4.052, 23.109], [2.554, 5.46, 22.625], [7.813, 4.15, 20.986], [0.175, 1.578, 19.922], [6.058, 6.715, 24.211], [6.051, 5.463, 22.624], [6.12, 5.061, 20.194], [0.854, 3.8, 21.034], [0.463, 9.291, 20.93], [4.308, 0.172, 24.582], [10.164, 9.833, 16.03], [6.058, 8.188, 22.823], [6.43, 10.346, 19.137], [9.545, 5.464, 22.625], [2.198, 3.866, 17.097], [8.109, 9.11, 16.862], [9.557, 2.939, 22.822], [2.558, 1.465, 24.209], [0.676, 0.642, 18.011], [4.307, 5.421, 24.58], [8.065, 1.56, 20.489], [2.523, 3.493, 19.125], [7.213, 6.767, 20.298], [8.868, 3.998, 14.811], [5.743, 8.154, 13.919], [9.187, 10.327, 13.819], [0.422, 1.353, 13.534], [4.589, 6.618, 20.026], [8.951, 2.87, 18.159], [5.991, 3.077, 15.214], [0.309, 9.117, 12.827], [4.05, 1.667, 20.993], [2.564, 6.013, 14.582], [2.487, 10.449, 14.885], [9.188, 10.379, 18.499], [1.328, 9.198, 17.766], [1.502, 6.78, 20.26], [9.634, 6.959, 20.548], [2.663, 8.832, 19.834], [0.548, 7.769, 10.592], [9.14, 5.135, 16.971]]}, "structure_after_r2SCAN": {"cell_angstrom": [10.5, 10.5, 30.0], "elements": "Si O O O O O O Si O Si O O Si O Si Si O O O O O O O Si O Si Si Si O Si O O Si O Si O O O Si Si O O O O O O Si Si O O O O O O Si Si O O O O O Si Si O O O O Si O Si O Si O Hf Hf O Hf Hf Hf O O Hf Hf O O Hf Hf O Hf O O O O O O O Hf O Hf Hf O O O Hf O O O O O O Hf O O Hf O O O Hf O O O Hf O O O Hf O Hf O O O O O O O Hf Hf O Hf Hf O O O O O La La O O O Rb O O La Rb O O O La La O La", "tags": "000101010101000101100110101010011100000101101001111000110010110010111110122221212221221211212122211112212211221111111222222112211121212112212111111111111111111111", "positions_angstrom": [[4.192, 7.309, 6.484], [10.113, 2.678, 7.16], [5.676, 0.878, 5.362], [4.279, 4.457, 12.312], [7.445, 2.252, 6.867], [10.103, 7.372, 17.032], [2.158, 2.069, 6.638], [0.864, 8.232, 16.406], [2.629, 6.923, 6.256], [1.408, 2.444, 12.734], [1.363, 6.406, 8.584], [2.417, 5.895, 11.008], [7.486, 5.762, 8.818], [6.693, 7.176, 8.705], [5.198, 10.013, 6.181], [8.77, 0.258, 9.962], [8.448, 8.192, 6.617], [7.783, 5.262, 10.34], [5.026, 0.321, 11.067], [10.499, 6.681, 6.217], [5.989, 3.708, 5.494], [3.775, 2.819, 10.477], [4.286, 6.816, 12.675], [3.377, 1.341, 7.434], [8.075, 8.479, 14.911], [1.363, 6.176, 6.957], [0.817, 9.309, 11.252], [5.959, 2.256, 6.244], [4.231, 9.343, 12.952], [1.162, 3.162, 7.32], [6.44, 9.789, 7.202], [9.125, 3.46, 11.96], [1.101, 6.361, 10.159], [10.264, 10.348, 10.464], [8.837, 1.728, 7.465], [5.156, 6.067, 6.124], [8.263, 9.516, 9.02], [6.666, 4.734, 7.864], [5.213, 7.354, 9.322], [9.747, 4.188, 13.354], [4.788, 8.552, 5.578], [5.75, 2.3, 12.34], [4.896, 5.951, 10.114], [4.737, 2.256, 7.344], [7.741, 0.562, 11.19], [1.644, 3.34, 8.876], [6.424, 5.077, 6.27], [6.303, 0.758, 11.994], [6.703, 10.522, 13.368], [3.054, 2.291, 12.987], [0.911, 3.985, 13.179], [8.926, 6.031, 8.135], [8.643, 1.626, 9.072], [3.774, 10.405, 6.85], [4.249, 2.873, 12.018], [9.107, 4.95, 11.232], [4.245, 7.67, 8.082], [7.83, 5.786, 5.77], [4.844, 8.456, 10.441], [1.404, 4.589, 6.634], [1.251, 4.718, 16.267], [4.032, 9.542, 11.384], [8.938, 6.659, 6.624], [8.978, 0.225, 6.852], [2.43, 9.7, 11.042], [2.813, 1.052, 8.931], [10.43, 5.271, 10.388], [2.359, 2.3, 9.886], [1.333, 2.144, 11.123], [3.986, 5.832, 11.461], [9.298, 5.686, 12.712], [8.029, 9.513, 7.41], [8.429, 8.852, 20.824], [10.105, 1.141, 24.074], [4.858, 8.974, 22.973], [1.359, 7.535, 24.497], [6.606, 1.139, 24.074], [6.351, 0.7, 20.545], [10.105, 6.39, 24.073], [7.339, 7.589, 17.689], [3.107, 7.858, 22.68], [8.355, 8.977, 22.976], [3.107, 6.387, 24.07], [3.64, 5.372, 17.869], [1.353, 5.094, 24.439], [1.356, 3.724, 22.971], [9.896, 10.175, 20.433], [8.351, 5.097, 24.446], [10.027, 3.037, 20.028], [4.952, 8.137, 18.209], [8.358, 2.289, 24.5], [7.974, 0.351, 16.371], [6.607, 2.61, 22.685], [1.818, 1.743, 16.744], [8.358, 7.538, 24.5], [4.856, 7.535, 24.499], [8.355, 3.727, 22.974], [1.779, 7.537, 15.317], [8.058, 1.174, 18.192], [6.624, 8.039, 19.655], [5.256, 9.113, 20.81], [3.107, 2.607, 22.679], [4.854, 2.286, 24.498], [5.373, 6.361, 17.425], [8.352, -0.152, 24.449], [10.094, -0.112, 22.489], [10.276, 4.797, 19.108], [6.714, 4.874, 17.96], [1.359, 2.286, 24.498], [3.102, -0.117, 22.488], [3.438, 5.054, 19.925], [4.905, 3.954, 20.861], [6.627, 2.226, 19.098], [2.789, 1.823, 20.402], [2.809, 0.323, 19.035], [5.051, 6.694, 15.484], [3.84, 3.826, 15.513], [1.357, 8.974, 22.972], [10.105, 7.862, 22.685], [6.602, -0.113, 22.488], [1.353, -0.155, 24.441], [4.856, 3.725, 22.972], [3.103, 5.133, 22.487], [8.364, 3.826, 20.859], [0.705, 1.238, 19.834], [6.607, 6.387, 24.073], [6.6, 5.136, 22.487], [6.687, 4.668, 19.991], [1.414, 3.468, 20.905], [0.992, 8.959, 20.784], [4.857, -0.156, 24.444], [10.554, 9.611, 15.911], [6.608, 7.86, 22.685], [6.946, 10.056, 18.972], [10.094, 5.137, 22.488], [2.647, 3.582, 16.984], [8.541, 8.858, 16.764], [10.106, 2.611, 22.685], [3.107, 1.138, 24.071], [1.148, 0.364, 17.899], [4.856, 5.093, 24.443], [8.598, 1.237, 20.395], [3.065, 3.176, 18.989], [7.782, 6.405, 20.122], [9.104, 3.899, 14.766], [5.931, 8.134, 13.885], [9.268, 10.437, 13.912], [0.497, 1.476, 13.58], [5.203, 6.253, 19.812], [9.523, 2.545, 18.075], [6.36, 2.788, 15.172], [0.34, 9.279, 12.766], [4.602, 1.337, 20.866], [2.948, 5.734, 14.54], [2.56, 10.409, 14.638], [9.658, 10.088, 18.382], [1.76, 8.912, 17.61], [2.077, 6.454, 20.102], [10.195, 6.647, 20.445], [3.193, 8.538, 19.658], [0.633, 7.836, 10.587], [9.562, 4.88, 16.929]]}, "run_times": ["melt and quench of 2 cells with the learned potential PET-MAD, 64 runs (162 atoms): 1,971 to 5,144 s each on 4 vCPUs (AMD EPYC, Intel Xeon).", "r²SCAN relaxation, 126 runs (162 atoms): 99 to 1,410 s each on 16 vCPUs (AMD EPYC, Intel Xeon).", "HSE06 single point, 4 runs (162 atoms): 381 to 1,614 s each on 16 vCPUs (AMD EPYC, Intel Xeon)."]}